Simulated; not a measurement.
{"formula": "Ti2CrGe2", "space_group": "P4/mbm", "property": "optical response and colour of a metal", "method": {"name": "r²SCAN", "program": "dft", "known_error": "In our tests on 21 metals, its reflectance near 633 nm missed the measured one by 4 percentage points in the median, but by 19 to 28 in copper, TiN and AuAl₂, and in an earlier test by 38 in VN."}, "notes": ["The spectrum is that of independent particles, without local fields or spin–orbit coupling. The free electrons' damping isn't calculated, but taken as 0.1 eV. The transitions between bands are smeared by 0.1 eV, and their lifetimes, which would smooth peaks and dips, are left out.", "A reflectance is a flat surface's at normal incidence, and the colour is that of its mirror reflection in daylight. They and ε are means over polarisations. The film is free-standing and has that mean ε, and the sunlight is AM1.5G. The sphere is far smaller than the wavelength, and a value for a range is a mean over photon energy. The dip is the lowest clear local minimum from 390 to 750 nm, and its place is only rough.", "These are the figures of the magnetic order that is given, and can change much with that order. The plasma energy and colour can be far off if the moments are false.", "The lowest plasmon is taken as the first energy at which ε₁ rises through zero with an ε₂ under 2, or under 5 if that zero is sharp. The strongest peak of energy loss can lie far higher. Over 8 eV ε₁ often grazes zero, so the plasmon can be many eV wide, and another zero could have counted. Its energy hasn't been tested against measurement.", "The remaining notes are on the crystal's structure and ground state.", "r²SCAN puts the magnetic metals Cr, Fe and Co too low in energy beside many of their compounds, so one that has been made can seem unstable, most of all where that element is among its competing phases.", "r²SCAN can give a metal moments that are too large, or that the real one lacks, and can choose the wrong order."], "values": {"unscreened_plasma_energy_of_free_electrons_eV": 2.81, "least_unscreened_plasma_energy_over_polarisations_eV": 2.49, "polarisation_of_plasmon_and_onset": "along c", "lowest_plasmon_eV": 18.6, "interband_onset_eV": null, "reflectance_percent": {"450 nm": 53, "550 nm": 52, "633 nm": 51, "650 nm": 50}, "permittivity_at_633_nm": {"ε1": 11, "ε2": 24}, "dip_in_reflectance": {"wavelength_nm": 700, "reflectance_percent": 47}, "interband_ε2": {"0.5 eV": 31, "0.75 eV": 30, "1 eV": 27, "1.25 eV": 28, "1.5 eV": 22, "2 eV": 24, "3 eV": 14, "5 eV": 10}, "colour_CIELAB": {"L*": 77, "a*": -1, "b*": 1, "C*": 1}, "sunlight_absorbed_by_an_opaque_piece_percent": 48, "daylight_through_a_10_nm_film_percent": 20, "width_of_hyperbolic_range_eV": 0.0, "absorption_of_a_small_sphere_in_water_um2_per_um3": {"400 to 700 nm": 13, "700 to 1350 nm": 5.0}, "mean_interband_ε2_from_800_to_2500_nm": 27}, "structure": {"cell": {"a": 6.513, "c": 3.662}, "sites": [["Ti", "4g", 0.1675, 0.6675, 0], ["Cr", "2b", 0, 0, 0.5], ["Ge", "4h", 0.3634, 0.8634, 0.5]], "relaxed_in": "r²SCAN", "starting_structure": "a calculated one from the Alexandria database"}, "ground_state": {"method": "r²SCAN", "program": "dft", "energy_above_hull_meV_per_atom": 58, "magnetic_order": "ferrimagnetic"}, "notes_on_the_results": {"notes": ["The free electrons' plasma energy is 2.81 eV (2.5 across c and 3.4 along c). The plasmon is given for light polarised along c, where the crystal conducts best. That polarisation's ε₁ first rises through zero at 0.47 eV, but with an ε₂ of 50 that is too damped to count as a plasmon. The lowest zero that is sharp, or has little loss, is the plasmon at 18.60 eV.", "Up to 8 eV, the mean ε₂ of the transitions between bands has a local peak of 25 at 2.1 eV. For light polarised along c, the ε₂ of the transitions between bands is already over 1 at 0.3 eV, the lowest energy that is looked at, so no onset is given. A clear window, in which it stays under 1 just above the plasmon, is looked for only where the plasmon lies under 5 eV.", "At 633 nm, depending on the polarisation, it reflects 54% across c and 45% along c, a contrast of 10 points by the unrounded values.", "The absorption of a small sphere of it in water has no strong, clear peak between 0.5 and 5 eV, but rises to 41 μm² per μm³ by 5 eV. The sphere's plasmon needs ε₁ near −3.5 and a small ε₂.", "From 4.71 eV to 6.15 eV, ε₁ is negative for one polarisation and positive for another, and that is the widest of several such stretches. But to count as hyperbolic it has to be larger in size than ε₂ in both, and no such range is 0.05 eV wide. Within that stretch it comes nearest at 5.16 eV, where ε is 2.7 + 9.5i across c and −2.3 + 11i along c."]}, "run_times": {"this_property": ["r²SCAN single point with independent-particle optics (10 atoms, 576 k-points, 288-point k-mesh for the optics, 148 bands, k·p interpolation between the k-points, spin-polarised): 2.5 min on 4 vCPUs (AMD EPYC)."]}}